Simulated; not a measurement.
{"formula": "La2Au4GaAl3", "space_group": "P-4m2", "property": "relaxed structure and formation energy", "method": {"name": "r²SCAN", "program": "our DFT code", "known_error": "On alloys and other crystals with few anions or none in our tests, it missed measured formation enthalpies by 0.05 eV per atom and volumes by 1.5% on average. Its competing phases and elements may have used any of our builds. Put on one zero, their energies agreed within 0.13 meV per atom in nine of ten, but about one magnetic run in fifty ended in another state."}, "notes": ["A learned potential took the relaxation's first steps, and DFT finished it. No distortion of lower symmetry was looked for, except any that an order of spins or orbitals brings, so the crystal may be unstable against one.", "The values with spin–orbit coupling rest on a further run, with no atom moved. All the others leave it out. In our tests on six compounds, our DFT code and VASP differed by 0.01 eV per atom on average in the coupling's effect on the formation energy.", "The hull is built from a list of measured and predicted phases of these elements, in the same method. Most of those were relaxed by a learned potential and then loosely by DFT, which in a few left the potential's cell as it was.", "In our tests the cohesive energies of 22 transition metals missed by 0.4 eV per atom on average, and a compound carries its elements' errors in proportion.", "The states at the Fermi level are averaged over about 0.1 eV.", "A label such as Au1 counts that element's sites, in the structure's order.", "The formation energy is relative to double hcp La, fcc Au, α-Ga and fcc Al.", "Our list of phases has no other structure of this formula, so none was compared."], "structure": {"cell": {"a": 4.463, "c": 10.442}, "sites": [["La", "2g", 0, 0.5, 0.2521], ["Au", "1a", 0, 0, 0], ["Au", "1b", 0.5, 0.5, 0], ["Au", "2g", 0, 0.5, 0.6306], ["Ga", "1c", 0.5, 0.5, 0.5], ["Al", "1d", 0, 0, 0.5], ["Al", "2g", 0, 0.5, 0.8727]], "relaxed_in": "r²SCAN", "before_relaxation": {"source": "a calculated one from the Alexandria database", "space_group": "P-4m2", "cell": {"a": 4.497, "c": 10.471}, "sites": [["La", "2g", 0, 0.5, 0.25], ["Au", "1a", 0, 0, 0], ["Au", "1b", 0.5, 0.5, 0], ["Au", "2g", 0, 0.5, 0.6307], ["Ga", "1c", 0.5, 0.5, 0.5], ["Al", "1d", 0, 0, 0.5], ["Al", "2g", 0, 0.5, 0.8717]]}}, "values": {"formation_energy_eV_per_atom": -0.81, "energy_above_hull_meV_per_atom": 8, "cohesive_energy_eV_per_atom": 4.33, "band_gap_eV": 0.0, "states_at_fermi_level_per_eV_per_atom": 0.52, "unenhanced_sommerfeld_coefficient_mJ_per_K2_per_mol_of_atoms": 1.24, "density_g_per_cm3": 9.71, "volume_Å3_per_atom": 20.8, "magnetic_order": "none", "formation_energy_with_spin_orbit_eV_per_atom": -0.842, "band_gap_with_spin_orbit_eV": 0.0, "states_at_fermi_level_with_spin_orbit_per_eV_per_atom": 0.5, "dimensions_of_bonding": 3, "is_polar": false, "nearest_neighbours_Å": {"Au–Al": 2.53, "Au–Ga": 2.61, "La–Au": 3.39}, "neighbours": {"La": "8 Au (4 at 3.39 and 4 at 3.45 Å), 6 Al (4 at 3.41 and 2 at 3.42 Å) and 2 Ga at 3.42 Å", "Au1 and Au2": "4 Al at 2.60 Å, 4 Au at 3.16 Å and 4 La at 3.45 Å [distorted cuboctahedron]", "Au3": "3 Al (1 at 2.53 and 2 at 2.61 Å), 2 Ga at 2.61 Å and 4 La at 3.39 Å", "Ga": "4 Au at 2.61 Å, 4 Al at 3.16 Å and 4 La at 3.42 Å", "Al1": "4 Au at 2.61 Å, 4 Ga at 3.16 Å and 4 La at 3.42 Å", "Al2": "5 Au (1 at 2.53 and 4 at 2.60 Å) and 4 La at 3.41 Å"}, "lowest_mixture_of_other_formulas": [{"formula": "LaAu2Al2", "space_group": "P4/nmm", "share_of_atoms": 0.5, "formation_energy_eV_per_atom": -0.83, "structure_is_by_analogy": true}, {"formula": "LaAu2GaAl", "space_group": "P4/nmm", "share_of_atoms": 0.5, "formation_energy_eV_per_atom": -0.805, "structure_is_from": "OQMD"}], "energy_above_that_mixture_meV_per_atom": 8}, "notes_on_the_results": {"notes": ["The relaxed crystal is itself among the listed phases, one from Alexandria.", "No lower state came from starting with parallel or opposed spins."]}, "run_times": {"relaxation_and_ground_state": ["The learned potential PET-MAD, first guess at the structure, which DFT may not use (10 atoms): 12 s on 4 vCPUs (Intel Xeon).", "Our DFT code, r²SCAN single point, 8 runs (10 atoms): from 11 s (196 k-points, light settings) to 47 s (192 k-points, spin-polarised, light settings) on 4 vCPUs (AMD EPYC), summing to 3.0 min.", "Our DFT code, r²SCAN single point, 4 runs (20 atoms, spin-polarised, light settings): from 19 s (98 k-points) to 33 s (96 k-points) on 16 vCPUs (AMD EPYC), summing to 97 s.", "Our DFT code, r²SCAN relaxation, 2 runs (10 atoms): 12 s (432 k-points, 4 steps) and 13 s (196 k-points, 5 steps) on 16 vCPUs (AMD EPYC).", "Our DFT code, r²SCAN single point with band energies (10 atoms, 256 k-points, bands at 121 k-points): 12 s on 16 vCPUs (AMD EPYC).", "Our DFT code, r²SCAN single point with density of states (10 atoms, 147 k-points, 1,176-point k-mesh for the density of states): 11 s on 16 vCPUs (AMD EPYC).", "Our DFT code, r²SCAN+SOC single point with density of states (10 atoms, 147 k-points, 1,176-point k-mesh for the density of states): 40 s on 16 vCPUs (AMD EPYC).", "Together these used 62 vCPU-minutes."]}}